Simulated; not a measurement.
{"formula": "WO(AsO4)", "space_group": "C2/c", "property": "orbital make-up of the electronic states", "method": {"name": "r²SCAN+U (U = 3 eV on W), with Löwdin's projections of the states", "program": "our DFT code", "known_error": "In our tests on eleven compounds of Cr to Ni, VASP's U, which acts on other orbitals than our DFT code's, gave the d states 1 to 9 points more of the valence edge, in one made the lowest empty state another band's, and moved the d states' centre up by up to 0.4 eV and the anion's p down by up to 0.6 in the five where those were compared, while another choice of orbitals often changes a share by 10 to 60% of itself."}, "notes": ["Our DFT code projects the states on free atoms' orbitals, made orthogonal by Löwdin's method, and our own script averages over energy, so counts and shares are approximate.", "A shell's centre is the mean energy of the middle 80% of its filled states, over all its element's atoms, and its marks are the means around their 10% and 90% points. Its count includes its share of the bonds, so a formally empty shell has one too.", "What a shell has below the lowest energy that is counted, as in the 2s bands of N, O and F, is left out, so its count can be short.", "Energies are from the valence-band top, and states are counted down to −12 eV, or −17 for As 4s. A shell may have gaps between its marks, so its centre is a mean and needn't be a level. Weight in a distant band can pull a mark far out, and the centre too.", "The U lowers the filled states of the shell that it acts on and raises the empty ones, so these figures depend on its size.", "The shares of the highest filled and the lowest empty state are means over any states that are degenerate with them. Those within 0.3 eV can differ, since a flatter band nearby can outweigh that state.", "The rest of the states lies in shells that aren't named, such as most elements' outer s, or in no orbital, as between the atoms. Most metals' empty p shells aren't projected on, so their neighbours' counts and shares take in part of that weight.", "These states are calculated without spin–orbit coupling, which would split W 5d.", "The remaining notes are on the crystal's structure and ground state.", "The gap in r²SCAN+U may be too narrow, but a U on Mo or W can also open a gap in a crystal that is really a metal.", "The magnetic orders were compared without spin–orbit coupling, which is strong on W, and can change which is lowest.", "r²SCAN+U can choose the wrong magnetic order, or give one to a crystal that really has none.", "A U can give moments to a compound with one d electron that really has none, as it does the metal SrVO₃, and VO₂, whose ions really pair."], "caution": "The crystal's structure or ground state is in some doubt; see the notes after the results.", "structure": {"cell": {"a": 7.655, "b": 7.488, "c": 7.416, "beta": 120.37}, "sites": [["W", "4a", 0, 0, 0], ["As", "4e", 0, 0.3862, 0.25], ["O", "4e", 0, 0.9478, 0.25], ["O", "8f", 0.0261, 0.259, 0.4499], ["O", "8f", 0.1996, 0.4749, 0.8403]], "relaxed_in": "r²SCAN+U (U = 3 eV on W)", "starting_structure": "a calculated one from the Alexandria database"}, "values": {"filled_shells": {"W 5d": {"electrons_per_atom": 3.2, "centre_eV": -5.18, "lower_mark_eV": -8.4, "upper_mark_eV": -0.4}, "As 4s": {"electrons_per_atom": 0.5, "centre_eV": -10.73, "lower_mark_eV": -11.1, "upper_mark_eV": -7.4}, "As 4p": {"electrons_per_atom": 1.1, "centre_eV": -6.78, "lower_mark_eV": -8.0, "upper_mark_eV": -3.6}, "O 2p": {"electrons_per_atom": 4.9, "centre_eV": -4.43, "lower_mark_eV": -7.9, "upper_mark_eV": -2.5}}, "shares_within_0.3_eV_of_the_valence_band_top_percent": {"W 5d": 51, "O 2p": 42, "As 4s": 2, "As 4p": 1, "the rest": 4}, "shares_within_0.3_eV_of_the_conduction_band_bottom_percent": {"W 5d": 78, "O 2p": 17, "As 4p": 1, "the rest": 2}, "shares_of_the_highest_filled_state_percent": {"W 5d": 48, "O 2p": 44, "As 4s": 3, "the rest": 4}, "shares_of_the_lowest_empty_state_percent": {"W 5d": 80, "O 2p": 13, "As 4p": 3, "the rest": 3}}, "ground_state": {"method": "r²SCAN+U", "program": "our DFT code", "energy_above_hull_meV_per_atom": 88, "magnetic_order": "antiferromagnetic"}, "notes_on_the_results": {"notes": ["The remaining notes are on the crystal's structure and ground state.", "The electrons with a U may settle in several states, and this is the lowest that a search found in this cell."]}, "run_times": {"this_property": ["Our DFT code, r²SCAN+U single point with density of states (14 atoms, 5×5×5 k-mesh, 11×11×11 k-mesh for the density of states, spin-polarised): 1.9 min on 16 vCPUs (AMD EPYC)."]}}